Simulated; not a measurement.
{"formula": "BaNiF4", "space_group": "Cmc2_1", "property": "lattice thermal conductivity", "of": {"temperature_K": 300}, "method": {"name": "the phonons' Boltzmann equation with three-phonon, four-phonon and isotope scattering but none by spins, and wave-like tunnelling between branches, on forces from r²SCAN+U", "program": "The DFT code, phono3py 4.13 and FourPhonon 1.3, with our own scripts for the force constants", "known_error": "In our test of r²SCAN near 300 K on 7 crystals with such strongly damped phonons, it was typically a factor of 1.4 from the measured value, and mostly too low. None of those was a metal or a magnet, or held hydrogen."}, "notes": ["The conductivity is a mean over directions, for the perfect lattice as it is at 0 K, whether or not that survives to this temperature.", "The force constants were fitted to the forces in 58 randomly displaced supercells, with Born charges found by perturbation theory with PBEsol+U, on the crystal as relaxed in that, with a U of 6.2 eV on Ni.", "The strongest bonds set the cubic forces' share, which says little of a loosely held atom.", "The carriers' medians are weighted by the heat that each mode carries, and that of the free path needn't be the product of the other two. These medians follow whichever modes still carry the heat, so more scattering can raise them.", "Branches are counted from the lowest at each wavevector.", "The phonons' mesh has 702 wavevectors, and a listed mode's share of the heat is that of all its equivalent wavevectors together. The modes nearest Γ also stand for the longer waves that the mesh misses, so their shares, and those of the lowest frequencies, depend on the mesh. The four-phonon rates are sampled at random, so the lifetime and share of a mode that is scattered mostly that way can be far off.", "Tunnelling between branches is in the conductivity, and is left out of the shares of the heat and of the medians.", "The grains' walls are taken to scatter every phonon. The values by axis within one grain have the bulk crystal's tunnelling.", "An element's sites are numbered in the order in which the structure lists them.", "The heat capacity and the diffusivity too are the vibrations' alone.", "Wavevectors q are in the reciprocal axes of the conventional cell.", "The remaining notes are on the crystal's structure and ground state.", "In our tests on five chlorides and bromides, the gap in r²SCAN with a U was up to 1.5 eV too narrow. We have tested no fluoride, whose gap may be several eV too narrow.", "r²SCAN+U can choose the wrong magnetic order, or give one to a crystal that really has none."], "caution": "Some of these results are doubtful; see the notes after them.", "structure": {"cell": {"a": 4.171, "b": 14.468, "c": 5.801}, "sites": [["Ba", "4a", 0, 0.1453, 0], ["Ni", "4a", 0, 0.4117, 0.0376], ["F", "4a", 0, 0.0803, 0.542], ["F", "4a", 0, 0.3014, 0.2375], ["F", "4a", 0, 0.3318, 0.7663], ["F", "4a", 0, 0.4739, 0.3517]], "relaxed_in": "r²SCAN+U (U = 2.4 eV on Ni)", "starting_structure": "a measured one from the Crystallography Open Database"}, "values": {"conductivity_W_per_m_K": 1.5, "conductivity_by_axis_W_per_m_K": {"a": 1.8, "b": 1.2, "c": 1.6}, "isotopically_pure_conductivity_W_per_m_K": 1.5, "conductivity_in_100_nm_grains_W_per_m_K": 1.2, "conductivity_by_axis_within_one_100_nm_grain_W_per_m_K": {"a": 1.5, "b": 0.92, "c": 1.2}, "frequency_below_which_heat_is_carried_in_100_nm_grains_cm-1": {"50%": 50, "90%": 231}, "percent_of_heat_by_the_lowest_three_branches_in_100_nm_grains": 62, "lattice_thermal_diffusivity_mm2_per_s": 0.61, "isochoric_heat_capacity_MJ_per_m3_K": 2.51, "heat_carriers": {"median_free_path_nm": 24, "median_speed_km_per_s": 2.4, "median_lifetime_ps": 7.7, "percent_of_heat_capacity_that_carries_half_the_heat": 0.32}, "frequency_below_which_heat_is_carried_cm-1": {"50%": 38, "90%": 177}, "percent_of_heat_by_frequency_cm-1": {"0 to 50": 63, "50 to 100": 16, "100 to 150": 8, "150 to 200": 5, "200 to 250": 3, "250 to 300": 2, "over 300": 4}, "percent_of_heat_by_branch": {"1": 12, "2": 46, "3": 15, "4": 2, "5": 2, "6": 2, "7 to 36": 21}, "modes_that_carry_the_most_heat": [{"branch": 2, "at": "q = (0, 0, 1/9)", "equivalent_wavevectors": 2, "frequency_cm-1": 19, "speed_km_per_s": 2.9, "lifetime_ps": 81, "percent_of_heat": 6.7}, {"branch": 2, "at": "q = (1/13, 0, 0)", "equivalent_wavevectors": 2, "frequency_cm-1": 18, "speed_km_per_s": 2.9, "lifetime_ps": 83, "percent_of_heat": 6.6}, {"branch": 2, "at": "q = (0, 1/3, 1/9)", "equivalent_wavevectors": 4, "frequency_cm-1": 26, "speed_km_per_s": 2.6, "lifetime_ps": 31, "percent_of_heat": 4.1}, {"branch": 2, "at": "q = (0, 1/3, 0)", "equivalent_wavevectors": 2, "frequency_cm-1": 18, "speed_km_per_s": 2.4, "lifetime_ps": 58, "percent_of_heat": 4.1}, {"branch": 3, "at": "q = (0, 0, 1/9)", "equivalent_wavevectors": 2, "frequency_cm-1": 28, "speed_km_per_s": 4.2, "lifetime_ps": 23, "percent_of_heat": 3.9}, {"branch": 2, "at": "q = (1/13, 0, 1/9)", "equivalent_wavevectors": 4, "frequency_cm-1": 20, "speed_km_per_s": 2.2, "lifetime_ps": 27, "percent_of_heat": 2.3}, {"branch": 3, "at": "q = (1/13, 0, 1/9)", "equivalent_wavevectors": 4, "frequency_cm-1": 45, "speed_km_per_s": 4.9, "lifetime_ps": 5.5, "percent_of_heat": 2.2}, {"branch": 2, "at": "q = (1/13, 1/3, 1/9)", "equivalent_wavevectors": 8, "frequency_cm-1": 29, "speed_km_per_s": 2.5, "lifetime_ps": 10, "percent_of_heat": 2.1}], "heat_capacity_weighted_anharmonic_linewidth_percent_of_frequency": 6.8, "cubic_forces_at_classical_thermal_displacements_percent_of_harmonic": 22, "four_phonon_percent_of_heat_carrying_phonons_scattering": 17, "tunnelling_percent_of_conductivity": 24}, "ground_state": {"method": "r²SCAN+U", "program": "dft", "energy_above_hull_meV_per_atom": 2, "magnetic_order": "antiferromagnetic"}, "notes_on_the_results": {"notes": ["The forces are those of the antiferromagnetic state that was calculated, at 0 K. Its spins then have less symmetry than the crystal, so the fit averages the force constants over their domains, and misses the harmonic forces by 0.2%. Heat that the spins carry is left out, and so is their scattering of phonons. That scattering would lower the lattice's part, above all where the spins are disordered. In our test at 300 K, MnF₂, MnO and MnTe, and NiO and Fe₂O₃ with a U, came out at 0.7 to 1.4 times their measured conductivities, but Cr₂O₃ at 3.4 times.", "The conductivity would be 22% higher without four-phonon scattering, and unchanged in the relaxation-time approximation.", "Our own correction for the longest sound waves, which phono3py's mesh samples poorly, gives 14% of the conductivity.", "Tunnelling isn't calculated again for the mean values without four-phonon scattering, with one isotope of each element and in grains, but is held at 0.36 W/(m K).", "By the fitted force constants, the lowest optical mode at Γ is 54 cm⁻¹, with 61% of its kinetic energy on Ba and 29% on F (13% on F3); and the lowest mode of the waves that double the cell, at q = (1/2, 1/2, 1/2), is 27 cm⁻¹, with 77% of its kinetic energy on Ba and 22% on F (12% on F1). Under 40 cm⁻¹ the fit can be off by tens of cm⁻¹, and can hide a weak instability.", "At 300 K its phonons are strongly damped. Heat then also shifts their frequencies, which is left out, and can change the value by a third or more.", "A separate calculation of its harmonic spectrum, by frozen waves, found no imaginary mode at its own wavevectors."]}, "run_times": {"this_property": ["Drawing of randomly displaced supercells: 2 s on 4 vCPUs (Intel Xeon).", "r²SCAN+U single point, 62 runs (spin-polarised): from 20 s (72 atoms, 4 k-points) to 2.2 min (120 atoms, 4 k-points) on 16 vCPUs, summing to 45 min.", "PBEsol+U single point (24 atoms, 24 k-points, spin-polarised): 18 s on 4 vCPUs (AMD EPYC).", "PBEsol+U single point (24 atoms, 120 k-points, spin-polarised): 31 s on 16 vCPUs (Intel Xeon).", "PBEsol+U relaxation (24 atoms, 24 k-points, spin-polarised, 5 steps): 10 s on 16 vCPUs (Intel Xeon).", "PBEsol+U single point with band energies, 2 runs (24 atoms, 120 k-points, spin-polarised): 31 s (bands at 21 k-points) and 41 s (bands at 84 k-points) on 16 vCPUs (AMD EPYC).", "PBEsol+U DFPT permittivity and Born charges with their ground state (24 atoms, 24 k-points, spin-polarised): 7.3 min on 16 vCPUs (Intel Xeon).", "phono3py and FourPhonon, phonon Boltzmann transport with three-phonon scattering and randomly sampled four-phonon processes, after a fit of force constants to given forces (12 atoms, 702 three-phonon q-points): 3.5 min on 16 vCPUs (Intel Xeon).", "Together these used 15 vCPU-hours."]}}